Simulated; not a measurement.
{"formula": "CeYbPo3", "space_group": "Cmcm", "property": "Bader charges", "method": {"name": "r²SCAN+rVV10, with Bader's analysis of the density", "program": "our DFT code", "known_error": "In our tests on over 100 crystals, our DFT code's and VASP's mean charges of an element differed by 0.01 e in the median, and by about 0.3 e at most, in perchlorates, where our DFT code's match a calculation with all the electrons."}, "notes": ["A Bader charge is not an oxidation state: in a salt it's usually smaller, and in an alloy it also counts how the atoms share the space.", "Our own script averages the atoms' charges, and gives any maximum of the density on a bond between two like atoms of a non-metal or metalloid to those atoms.", "The values leave out spin–orbit coupling.", "The remaining notes are on the crystal's structure and ground state.", "Nearly all the compounds of Po from which the hull is built are copies of like elements' compounds, so a missing competing phase is likelier than usual.", "r²SCAN leaves the 4f electron of trivalent Ce at the Fermi level, which can make an insulator a metal. A partly filled 4f shell has several states in r²SCAN, and a calculation can end in one that is up to 0.1 eV per atom above the lowest. r²SCAN binds trivalent Yb too weakly, by about 0.6 eV for each Yb atom beyond its usual error, and divalent YbCl₂ by 0.4, in our tests against measurement. It also puts Yb's filled 4f levels too high, which narrows the gap of a compound of divalent Yb or closes it.", "r²SCAN+rVV10 can give a metal moments that are too large, or that the real one lacks, and can choose the wrong order."], "caution": "Some of these results are doubtful; see the notes after them.", "structure": {"cell": {"a": 4.408, "b": 14.545, "c": 10.986}, "sites": [["Ce", "4c", 0, 0.249, 0.25], ["Yb", "4a", 0, 0, 0], ["Po", "4c", 0, 0.911, 0.25], ["Po", "8f", 0, 0.3523, 0.5651]], "relaxed_in": "r²SCAN+rVV10", "starting_structure": "a guess, made by putting other elements into another crystal's structure, with its cell estimated from like compounds, by learned potentials and a fit to DFT's volumes"}, "values": {"mean_charges_e": null}, "ground_state": {"method": "r²SCAN+rVV10", "program": "our DFT code", "energy_above_hull_meV_per_atom": 63, "magnetic_order": "antiferromagnetic"}, "notes_on_the_results": {"notes": ["A run for this analysis departs from the ground state's: a moment differs by 0.81 μB. So one of the two isn't converged, or they are in different states. For that reason its figures, which follow, don't count as the crystal's values.", "Bader charges, in e, as each element's mean: Ce +1.61, Yb +1.52 and Po −1.04.", "The atoms' regions have mean volumes, in Å³, of: Ce 23.6, Yb 17.6 and Po 45.0.", "The remaining notes are on the crystal's structure and ground state.", "Three compounds that might be among its lowest competing phases, CeYb₂Po₄ (structure by analogy, space group I-42d, with 14 atoms in its primitive cell), CeYb₃Po₆ (structure by analogy, space group P2_1/m, with 20 atoms in its primitive cell) and Ce₁₀Po₁₉ (structure by analogy, space group P4_2/n, with 58 atoms in its primitive cell), went uncalculated, so the energy above the hull may be too low.", "In its magnetic order, a distortion shifts atoms by up to 0.01 Å, which is averaged out in the structure that is given."]}, "run_times": {"this_property": ["Our DFT code, r²SCAN+rVV10 single point with Bader charges, with its SCF unconverged (20 atoms, 144 k-points, spin-polarised): 32 min on 16 vCPUs (Intel Xeon).", "Our DFT code, r²SCAN+rVV10 single point with Bader charges (20 atoms, 144 k-points, spin-polarised): 66 min on 32 vCPUs (Intel Xeon).", "Together these used 44 vCPU-hours."]}}